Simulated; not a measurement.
{"series": "Core levels of the products of the adsorption of the compounds MF4 on bare CoSi₂(111), ending in a Si–Co–Si trilayer", "what_changes": "the central atom M", "about": "These values are gathered from the members' own records, and the series may have further members that aren't given here. A pair of members is compared in the methods that have both. The methods disagree on it if two put it in opposite orders, each by more than any stated margin, and it's otherwise too close to tell if one is within that margin. Signs are counted likewise. A percentage is null where the mean size is within the margin. Agreement between methods doesn't show that they're right.", "quantities": [{"quantity": "shift of the named atom's line from the free molecule's, in eV", "methods_and_checks": ["Plane-wave PAW DFT in VASP 6.6.1, as the difference of total energies with and without a core hole, corrected on a surface for the hole's periodic images. Each functional takes the same structure, which r²SCAN+rVV10 in our DFT code relaxed, mostly from a learned potential's proposal. Each element's binding energies are tied to one measured line, so the functionals' agreement on their size shows little, and it's their changes between members that test them. The runs have a frozen core, and on our test molecules r²SCAN's 2p shifts of Al, Si, P and S were on average 6 to 7% larger than all-electron PySCF's, by up to 0.6 eV, and some metals' were off by as large a share or more. A small shift whose initial- and final-state parts nearly cancel can be off by a larger one. A member with unlike atoms of an element gives the sort that its note names. Unless the quantity names an element, that atom can be of another element from one member to the next, as the one that binds comes first. Outside metals each face has its own zero, its vacuum level, so a change of binding energy between faces includes that of their potentials, and spectra wouldn't show it as it stands. Members can differ in their site and coverage, and their own records have the known errors."], "members": [{"member": "SiF4", "note": "2p3/2 of Si in F3Si, bonded to 3 F, and to Co of the surface; counted from free SiF4's Si bonded to 4 F; its sort is unchecked against measurements", "r²SCAN": -5.14, "RPBE": -5.09, "PBEsol": -5.0}, {"member": "SF4", "note": "2p3/2 of S in FS, bonded to F, and to Si and Co of the surface; counted from free SF4's S bonded to 4 F; its sort is unchecked against measurements", "r²SCAN": -8.97, "RPBE": -8.82, "PBEsol": -8.68}], "agreement": {"margin": 0.1, "all methods": {"on_each_member's_sign": {"agree": 2, "disagree": 0}, "on_each_pair's_order": {"agree": 1, "disagree": 0}}, "RPBE against r²SCAN": {"on_each_member's_sign": {"agree": 2, "disagree": 0}, "on_each_pair's_order": {"agree": 1, "disagree": 0}, "mean_difference": 0.1, "mean_absolute_difference_as_percent_of_the_mean_size": 1.4, "mean_absolute_difference_in_changes_between_members_as_percent_of_their_mean_size": 2.6}, "PBEsol against r²SCAN": {"on_each_member's_sign": {"agree": 2, "disagree": 0}, "on_each_pair's_order": {"agree": 1, "disagree": 0}, "mean_difference": 0.215, "mean_absolute_difference_as_percent_of_the_mean_size": 3.0, "mean_absolute_difference_in_changes_between_members_as_percent_of_their_mean_size": 3.9}}}, {"quantity": "F 1s binding energy from the Fermi level, in eV", "methods_and_checks": ["Plane-wave PAW DFT in VASP 6.6.1, as the difference of total energies with and without a core hole, corrected on a surface for the hole's periodic images. Each functional takes the same structure, which r²SCAN+rVV10 in our DFT code relaxed, mostly from a learned potential's proposal. Each element's binding energies are tied to one measured line, so the functionals' agreement on their size shows little, and it's their changes between members that test them. The runs have a frozen core, and on our test molecules r²SCAN's 2p shifts of Al, Si, P and S were on average 6 to 7% larger than all-electron PySCF's, by up to 0.6 eV, and some metals' were off by as large a share or more. A small shift whose initial- and final-state parts nearly cancel can be off by a larger one. A member with unlike atoms of an element gives the sort that its note names. Unless the quantity names an element, that atom can be of another element from one member to the next, as the one that binds comes first. Outside metals each face has its own zero, its vacuum level, so a change of binding energy between faces includes that of their potentials, and spectra wouldn't show it as it stands. Members can differ in their site and coverage, and their own records have the known errors."], "members": [{"member": "SiF4", "note": "1s of F, bonded to Si of the surface; its sort is unchecked against measurements", "r²SCAN": 684.4, "RPBE": 684.38, "PBEsol": 684.48}, {"member": "SF4", "note": "1s of F, bonded to Si of the surface; its sort is unchecked against measurements", "r²SCAN": 684.81, "RPBE": 684.81, "PBEsol": 684.86}], "agreement": {"margin": 0.1, "all methods": {"on_each_member's_sign": {"agree": 2, "disagree": 0}, "on_each_pair's_order": {"agree": 1, "disagree": 0}}, "RPBE against r²SCAN": {"on_each_member's_sign": {"agree": 2, "disagree": 0}, "on_each_pair's_order": {"agree": 1, "disagree": 0}, "mean_difference": -0.01, "mean_absolute_difference_as_percent_of_the_mean_size": 0.0, "mean_absolute_difference_in_changes_between_members_as_percent_of_their_mean_size": 4.9}, "PBEsol against r²SCAN": {"on_each_member's_sign": {"agree": 2, "disagree": 0}, "on_each_pair's_order": {"agree": 1, "disagree": 0}, "mean_difference": 0.065, "mean_absolute_difference_as_percent_of_the_mean_size": 0.0, "mean_absolute_difference_in_changes_between_members_as_percent_of_their_mean_size": 7.3}}}, {"quantity": "shift from the substrate's own line, of a surface atom that the species has changed, in eV", "methods_and_checks": ["Plane-wave PAW DFT in VASP 6.6.1, as the difference of total energies with and without a core hole, corrected on a surface for the hole's periodic images. Each functional takes the same structure, which r²SCAN+rVV10 in our DFT code relaxed, mostly from a learned potential's proposal. Each element's binding energies are tied to one measured line, so the functionals' agreement on their size shows little, and it's their changes between members that test them. The runs have a frozen core, and on our test molecules r²SCAN's 2p shifts of Al, Si, P and S were on average 6 to 7% larger than all-electron PySCF's, by up to 0.6 eV, and some metals' were off by as large a share or more. A small shift whose initial- and final-state parts nearly cancel can be off by a larger one. A member with unlike atoms of an element gives the sort that its note names. Unless the quantity names an element, that atom can be of another element from one member to the next, as the one that binds comes first. Outside metals each face has its own zero, its vacuum level, so a change of binding energy between faces includes that of their potentials, and spectra wouldn't show it as it stands. Members can differ in their site and coverage, and their own records have the known errors."], "members": [{"member": "SiF4", "note": "2p3/2 of surface Co bonded to 7 Si, and to Si of the species; its sort is unchecked against measurements", "r²SCAN": 0.14, "RPBE": 0.11, "PBEsol": 0.11}, {"member": "SF4", "note": "2p3/2 of surface Co bonded to 7 Si, and to S of the species; its sort is unchecked against measurements", "r²SCAN": 0.15, "RPBE": 0.12, "PBEsol": 0.13}], "agreement": {"margin": 0.1, "all methods": {"on_each_member's_sign": {"agree": 2, "disagree": 0}, "on_each_pair's_order": {"agree": 0, "disagree": 0, "too_close_to_tell": 1}}, "RPBE against r²SCAN": {"on_each_member's_sign": {"agree": 2, "disagree": 0}, "on_each_pair's_order": {"agree": 0, "disagree": 0, "too_close_to_tell": 1}, "mean_difference": -0.03, "mean_absolute_difference_as_percent_of_the_mean_size": 20.7, "mean_absolute_difference_in_changes_between_members_as_percent_of_their_mean_size": null}, "PBEsol against r²SCAN": {"on_each_member's_sign": {"agree": 2, "disagree": 0}, "on_each_pair's_order": {"agree": 0, "disagree": 0, "too_close_to_tell": 1}, "mean_difference": -0.025, "mean_absolute_difference_as_percent_of_the_mean_size": 17.2, "mean_absolute_difference_in_changes_between_members_as_percent_of_their_mean_size": null}}}]}